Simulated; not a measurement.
{"formula": "YFeF6", "space_group": "R-3", "property": "Bader charges", "method": {"name": "r²SCAN+U (U = 2.5 eV on Fe), with Bader's analysis of the density", "program": "our DFT code", "known_error": "In our tests on over 100 crystals, our DFT code's and VASP's mean charges of an element differed by 0.01 e in the median, and by about 0.3 e at most, in perchlorates, where our DFT code's match a calculation with all the electrons."}, "notes": ["A Bader charge is not an oxidation state: in a salt it's usually smaller, and in an alloy it also counts how the atoms share the space.", "Our own script averages the atoms' charges, and gives any maximum of the density on a bond between two like atoms of a non-metal or metalloid to those atoms.", "The remaining notes are on the crystal's structure and ground state.", "In our tests on five chlorides and bromides, the gap in r²SCAN with a U was up to 1.5 eV too narrow. We have tested no fluoride, whose gap may be several eV too narrow.", "r²SCAN+U can choose the wrong magnetic order, or give one to a crystal that really has none."], "values": {"mean_charges_e": {"Y": 2.44, "Fe": 2.19, "F": -0.77}, "mean_basin_volumes_Å3": {"Y": 12.6, "Fe": 7.2, "F": 16.7}}, "structure": {"cell": {"a": 5.543, "c": 14.29}, "sites": [["Y", "3a", 0, 0, 0], ["Fe", "3b", 0, 0, 0.5], ["F", "18f", 0.0215, 0.4204, 0.2452]], "relaxed_in": "r²SCAN+U (U = 2.5 eV on Fe)", "starting_structure": "a calculated one, made by putting other elements into a structure from the Materials Project or the Crystallography Open Database and relaxing it with the learned potential PET-OMat"}, "ground_state": {"method": "r²SCAN+U", "program": "our DFT code", "energy_above_hull_meV_per_atom": 57, "magnetic_order": "antiferromagnetic"}, "notes_on_the_results": {"notes": ["The basins leave out 5% of the cell, where the density is under 0.001 electrons per bohr³."]}, "run_times": {"this_property": ["Our DFT code, r²SCAN+U single point with Bader charges (16 atoms, 196 k-points, spin-polarised): 18 s on 16 vCPUs (AMD EPYC)."]}}